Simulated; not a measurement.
{"formula": "YPd2B2C", "space_group": "I4/mmm", "property": "Bader charges", "method": {"name": "r²SCAN, with Bader's analysis of the density", "program": "our DFT code", "known_error": "In our tests on over 100 crystals, our DFT code's and VASP's mean charges of an element differed by 0.01 e in the median, and by about 0.3 e at most, in perchlorates, where our DFT code's match a calculation with all the electrons."}, "notes": ["A Bader charge is not an oxidation state: in a salt it's usually smaller, and in an alloy it also counts how the atoms share the space.", "Our own script averages the atoms' charges, and gives any maximum of the density on a bond between two like atoms of a non-metal or metalloid to those atoms.", "Electrons between the atoms, as in an electride, count as an atom's unless the density has a maximum there."], "values": {"mean_charges_e": {"Y": 1.9, "Pd": -0.43, "B": 0.79, "C": -2.62}, "mean_basin_volumes_Å3": {"Y": 14.4, "Pd": 16.7, "B": 5.9, "C": 16.2}}, "structure": {"cell": {"a": 3.751, "c": 10.8}, "sites": [["Y", "2a", 0, 0, 0], ["Pd", "4d", 0, 0.5, 0.25], ["B", "4e", 0, 0, 0.364], ["C", "2b", 0, 0, 0.5]], "relaxed_in": "r²SCAN", "starting_structure": "a calculated one from the Materials Cloud three-dimensional crystals database, as copied in the data set Massive Atomic Diversity"}, "ground_state": {"method": "r²SCAN", "program": "our DFT code", "energy_above_hull_meV_per_atom": 64, "magnetic_order": "none"}, "run_times": {"this_property": ["Our DFT code, r²SCAN single point with Bader charges (6 atoms, 1,125 k-points): 12 s on 4 vCPUs (Intel Xeon)."]}}